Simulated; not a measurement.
{"formula": "LiClO4·H2O", "space_group": "C2/c", "property": "elastic stiffness", "method": {"name": "r²SCAN, from the stresses under strains of about 1% with the atoms relaxed, at 0 K", "program": "dft", "known_error": "In our tests of r²SCAN on semiconductors and insulators without moments, the bulk modulus was typically 6% from the measured one (167 crystals), and the shear modulus 4%, mostly too high (57)."}, "notes": ["The constants are the independent ones, in Voigt's notation, with x along a and y in the plane of a and b.", "The first three moduli are a polycrystal's, as Hill's means of Reuss's and Voigt's bounds, and they give the sound speeds and the Debye temperature. The hydrostatic bulk modulus is a single crystal's, in the limit of zero pressure. The minimum conductivity is Cahill's estimate of what vibrations alone would carry in the same solid fully disordered, at high temperature, and isn't the crystal's.", "An elastically stable crystal can still have unstable vibrations.", "The remaining notes are on the crystal's structure and ground state.", "The gap in r²SCAN is typically 20 to 30% too narrow, by our tests."], "values": {"bulk_modulus_GPa": 29.0, "shear_modulus_GPa": 17.6, "young_modulus_GPa": 43.9, "poisson_ratio": 0.25, "elastically_stable": true, "elastic_constants_GPa": {"C11": 47.5, "C12": 20.0, "C13": 13.3, "C22": 59.3, "C23": 19.1, "C33": 52.3, "C44": 14.7, "C55": 18.9, "C66": 19.8, "C15": 1.1, "C25": -2.0, "C35": -2.5, "C46": 0.1}, "density_g_per_cm3": 2.28, "hydrostatic_bulk_modulus_GPa": 28.7, "bulk_modulus_bounds_GPa": [28.7, 29.3], "shear_modulus_bounds_GPa": [17.4, 17.8], "universal_anisotropy_index": 0.13, "bulk_over_shear_modulus": 1.65, "young_moduli_along_x_y_z_GPa": [39.5, 47.0, 44.7], "linear_compressibilities_along_x_y_z_per_TPa": [14.1, 8.1, 12.7], "longitudinal_sound_speed_km_per_s": 4.8, "transverse_sound_speed_km_per_s": 2.78, "mean_sound_speed_km_per_s": 3.08, "debye_temperature_K": 425, "minimum_lattice_thermal_conductivity_W_per_m_K": 1.2}, "structure": {"cell": {"a": 14.254, "b": 5.308, "c": 10.291, "beta": 111.58}, "sites": [["Li", "4c", 0.25, 0.25, 0], ["Li", "4e", 0, 0.5709, 0.25], ["H", "8f", 0.0986, 0.4515, 0.0168], ["H", "8f", 0.1409, 0.3573, 0.439], ["Cl", "8f", 0.1297, 0.0497, 0.2086], ["O", "8f", 0.0669, 0.1689, 0.6566], ["O", "8f", 0.0697, 0.2767, 0.163], ["O", "8f", 0.1214, 0.4675, 0.9391], ["O", "8f", 0.1707, 0.0454, 0.3604], ["O", "8f", 0.2106, 0.0504, 0.1563]], "relaxed_in": "r²SCAN", "starting_structure": "a calculated one from the Materials Project"}, "ground_state": {"method": "r²SCAN", "program": "dft", "energy_above_hull_meV_per_atom": 34, "magnetic_order": "none"}, "run_times": {"this_property": ["r²SCAN relaxation in a fixed cell for the elastic constants, 9 runs (36 atoms, 60 k-points): from 10 s (2 steps) to 36 s (6 steps) on 16 vCPUs, summing to 3.4 min."]}}